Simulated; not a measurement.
{"property": "core-level binding energies and their shifts (XPS)", "surface": "bare NiSi(010), in the setting Pnma, whose b is the shortest axis", "species": "SiI4 (silicon tetraiodide), adsorbed whole. 1 of its I is bonded to 1 Ni of the surface; 1 of its I is bonded to 2 Ni of the surface; its Si is bonded to 1 Si of the surface; 1 of its I is bonded to 1 Si of the surface.", "structure_from": "r²SCAN+rVV10 in our DFT code relaxed it, after a search with a learned potential. It's the lowest structure found in which the adsorbate stays whole, but the search also met a lower product of a reaction. In that functional it lies at -2.81 eV from the clean slab and the free adsorbate.", "series": ["Core levels after adsorption of the compounds SiX4 on bare NiSi(010), in the setting Pnma, whose b is the shortest axis, changing the ligands", "Core levels after adsorption of the compounds MI4 on bare NiSi(010), in the setting Pnma, whose b is the shortest axis, changing the central atom M", "Core levels after adsorption of SiI4 on bare silicides and aluminides, changing the compound"], "slab": "The slab was cut from the bulk crystal, with 5 atomic layers. The lowest 2 are held at the bulk's places. Here its cell has 40 Ni, 41 Si and 4 I in all, on 1.13 nm², which makes 0.89 of the added species per nm². This five-layer slab takes a (1×2) distortion of up to 0.5 Å, which is calculated and not a measured one, and an adsorbate can change it. The clean face is metastable, as a rearranged form of a slab of 80 atoms lies about 0.1 eV lower in r²SCAN+rVV10.", "definition": "A binding energy is the energy that takes one electron out of that atom's core shell, with the other electrons relaxed and the nuclei held, as in the main line of an X-ray photoelectron spectrum (XPS). It counts from the Fermi level. For a shift from a gas, the clean face's work function is added. A shift is this line less the other, so that a positive one is a higher binding energy. Its initial-state part is the change in the depth of the shell's Kohn–Sham level without a hole, and its final-state part is the rest, which is negative where the hole is better screened. Satellites, multiplets and vibrations are left out.", "method": "Plane-wave PAW DFT in VASP 6.6.1, in r²SCAN, RPBE and PBEsol, all on that one structure, with a cutoff of 450 eV, real-space projectors, Gaussian smearing of 0.15 eV, a shifted 3×3 mesh, and the Coulomb kernel cut off across the vacuum. The PAW files are Ni, Si_GW and I. Each energy is the difference of two self-consistent total energies, with and without the hole (ΔSCF). The hole is spherical and has no spin, and the rest of the core is frozen. The runs have no spin. The electron goes to the Fermi level. Our own classical correction, for a charge and its mirror image with the calculated dipole, takes out the repulsion of the hole's periodic images. Charges are Bader's, from critic2, and count the hole's own. They're only a rough guide to a shift, since a hole makes its atom's basin swell, and the border between two atoms of one element moves easily. So a species' gain of Bader electrons overstates what the hole draws from the slab, most of all where its atom is bonded to the surface. A bond here is a distance within about 0.4 Å of the sum of two covalent radii.", "scale": "The calculation gives only differences, so each functional is made to match one measured line of each element, which no shift depends on: Si 2p3/2 at 107.1 eV in SiH4 gas (our estimate from the 107.3 eV that Ozaki et al., 2016 give for Si 2p, which we take for the doublet's centre); I 3d5/2 at 627.56 eV in HI gas (as given by Beach, 1985); Ni 2p3/2 at 852.8 eV from the Fermi level in NiAl (as given by Hsu et al., 1988).", "known_errors": "Our lab check was on faces of metals, clean and with atoms or small molecules. r²SCAN missed 19 measured shifts of the substrate's own top atoms by 0.07 eV on average, or 20% of their mean size (RPBE by 0.06 eV and PBEsol by 0.06 eV), and by 0.1 at most, and had the right sign in 15 of the 15 of 0.2 eV or more. It missed 34 binding energies by 0.20 eV on average, or 0.05% (RPBE by 0.26 eV and PBEsol by 0.27 eV), and by 0.7 at most. In a change of those from one species or surface to another it missed by 0.29 eV, or 23% of the changes' mean size. That met our own marks. It had no case like this one, with such a species on this sort of substrate, so these values' errors may be larger. The scale of Ni is set in a metallic crystal, and carries over to other materials less well. On such scales r²SCAN's binding energies of gases were off from measurements by -0.1 to +0.1 eV for Sn, -1.2 to -0.3 eV for Ti, -1.1 to -0.3 eV for Cr, +0.3 to +0.4 eV for Fe and +0.2 to +0.9 eV for Co (at most 0.3%), and no other element was tested. A distance between such a line and another element's has that error too, and shifts between like compounds should be surer. On the molecules by which we chose the PAW files, r²SCAN's shifts differed on average from those of all-electron PySCF, whose whole core relaxes, by 0.18 eV for Si (7%; 6 molecules; 0.11 eV in the final-state part alone), 0.05 eV for I (1%; 3 molecules; 0.32 eV in the final-state part alone) and 0.08 eV for Ni (8%; 3 molecules; 0.23 eV in the final-state part alone). In tests on Al, Cu or Ru, a line moved by 0.02 eV on average and 0.07 at most with the holes twice as far apart, at the same coverage (6 holes, in PBEsol); by 0.01 eV on average and 0.02 at most with a finer k-mesh (6 holes, in PBEsol); by 0.04 eV on average and 0.14 at most with a cutoff of 600 eV and exact projectors (6 holes, in r²SCAN). At the top of a tall species the holes' distance moved one by 0.11 eV. No thicker slab of a metal was tested. No shift of a surface species from a free molecule was checked against measurements, and such a one also has the error of the face's vacuum level. The lines are for this coverage, and include the field of the species in the other cells. In three PBEsol tests outside metals, a quarter of the coverage moved a line by 0.14 to 0.37 eV, or 14 to 27% of the species' change to the vacuum level. A line also depends on its structure: bonds 0.02 Å shorter moved one molecule's Hf 4f by 0.22 eV.", "doubts_on_the_structure": ["It counts as whole, but has 1 I–Si bond stretched by over 18%, and so has gone part of the way to a reaction."], "substrate": {"about": "Its own lines are of a hole in a supercell of 96 atoms of the bulk crystal, at the slab's calculated lattice. The scales' crystals have lattices of their own, so even a pure metal's line can differ a little from the one that sets its scale.", "binding_energy_eV": {"Ni 2p3/2": {"r²SCAN": 853.74, "RPBE": 853.68, "PBEsol": 853.66}, "Si 2p3/2": {"r²SCAN": 99.57, "RPBE": 99.68, "PBEsol": 99.77}}, "clean_face's_work_function_eV": {"r²SCAN": 4.72, "RPBE": 4.54, "PBEsol": 4.73}, "work_function_with_the_species_in_r²SCAN_eV": 4.58}, "lines": [{"line": "Si 2p3/2", "atom": "Si1", "which_is": "Si in SiI4, bonded to 4 I, and to Si of the surface", "atoms_like_it_with_itself": 1, "bond_lengths_ang": {"I": [2.48, 2.71, 2.72, 2.88], "surface Si": [2.43]}, "height_over_the_clean_face's_outermost_heavy_atom_ang": 2.3, "binding_energy_eV": {"r²SCAN": 100.77, "RPBE": 100.74, "PBEsol": 100.86}, "shifts": [{"from": "the substrate's own line", "eV": {"r²SCAN": 1.21, "RPBE": 1.06, "PBEsol": 1.09}, "initial-state_part_in_r²SCAN_eV": 1.58, "final-state_part_in_r²SCAN_eV": -0.37}, {"from": "free SiI4's Si bonded to 4 I", "eV": {"r²SCAN": -3.3, "RPBE": -3.23, "PBEsol": -3.12}, "initial-state_part_in_r²SCAN_eV": -0.54, "final-state_part_in_r²SCAN_eV": -2.76}], "in_r²SCAN": {"bader_charge_without_and_with_the_hole_e": [0.82, 0.02], "species'_gain_of_bader_electrons_with_the_hole": 1.16, "correction_for_the_hole's_images_already_included_eV": 0.0}}, {"line": "I 3d5/2", "atom": "I2", "which_is": "I in SiI4, bonded to Si, and to Ni of the surface", "atoms_like_it_with_itself": 1, "bond_lengths_ang": {"Si": [2.72], "surface Ni": [2.58]}, "height_over_the_clean_face's_outermost_heavy_atom_ang": 2.4, "binding_energy_eV": {"r²SCAN": 619.59, "RPBE": 619.64, "PBEsol": 619.65}, "shifts": [{"from": "free SiI4's I bonded to Si", "eV": {"r²SCAN": -2.2, "RPBE": -2.24, "PBEsol": -2.13}, "initial-state_part_in_r²SCAN_eV": 0.33, "final-state_part_in_r²SCAN_eV": -2.53}], "in_r²SCAN": {"bader_charge_without_and_with_the_hole_e": [-0.33, 0.04], "species'_gain_of_bader_electrons_with_the_hole": 0.73, "correction_for_the_hole's_images_already_included_eV": -0.01}}, {"line": "I 3d5/2", "atom": "I3", "which_is": "I in SiI4, bonded to Si, and to 2 Ni of the surface", "atoms_like_it_with_itself": 1, "bond_lengths_ang": {"Si": [2.88], "surface Ni": [2.6, 2.73]}, "height_over_the_clean_face's_outermost_heavy_atom_ang": 2.4, "binding_energy_eV": {"r²SCAN": 619.44, "RPBE": 619.52, "PBEsol": 619.52}, "shifts": [{"from": "free SiI4's I bonded to Si", "eV": {"r²SCAN": -2.35, "RPBE": -2.37, "PBEsol": -2.26}, "initial-state_part_in_r²SCAN_eV": 0.24, "final-state_part_in_r²SCAN_eV": -2.59}], "in_r²SCAN": {"bader_charge_without_and_with_the_hole_e": [-0.31, 0.03], "species'_gain_of_bader_electrons_with_the_hole": 0.74, "correction_for_the_hole's_images_already_included_eV": -0.01}}, {"line": "I 3d5/2", "atom": "I4", "which_is": "I in SiI4, bonded to Si, and to Si of the surface", "atoms_like_it_with_itself": 1, "bond_lengths_ang": {"Si": [2.71], "surface Si": [2.72]}, "height_over_the_clean_face's_outermost_heavy_atom_ang": 2.5, "binding_energy_eV": {"r²SCAN": 619.84, "RPBE": 619.84, "PBEsol": 619.84}, "shifts": [{"from": "free SiI4's I bonded to Si", "eV": {"r²SCAN": -1.96, "RPBE": -2.04, "PBEsol": -1.93}, "initial-state_part_in_r²SCAN_eV": 0.7, "final-state_part_in_r²SCAN_eV": -2.66}], "in_r²SCAN": {"bader_charge_without_and_with_the_hole_e": [-0.35, 0.03], "species'_gain_of_bader_electrons_with_the_hole": 0.76, "correction_for_the_hole's_images_already_included_eV": 0.0}}, {"line": "I 3d5/2", "atom": "I5", "which_is": "I in SiI4, bonded to Si", "atoms_like_it_with_itself": 1, "bond_lengths_ang": {"Si": [2.48]}, "height_over_the_clean_face's_outermost_heavy_atom_ang": 4.4, "doubt": "The hole draws much of an electron from the slab, although it lies over 4 Å above the surface. That state may be weak in a spectrum, whose main line would then lie higher.", "binding_energy_eV": {"r²SCAN": 619.72, "RPBE": 619.72, "PBEsol": 619.7}, "shifts": [{"from": "free SiI4's I bonded to Si", "eV": {"r²SCAN": -2.07, "RPBE": -2.17, "PBEsol": -2.08}, "initial-state_part_in_r²SCAN_eV": 0.05, "final-state_part_in_r²SCAN_eV": -2.12}], "in_r²SCAN": {"bader_charge_without_and_with_the_hole_e": [-0.45, 0.03], "species'_gain_of_bader_electrons_with_the_hole": 0.81, "correction_for_the_hole's_images_already_included_eV": -0.03}}, {"line": "Ni 2p3/2", "atom": "Ni6", "which_is": "surface Ni bonded to 5 Si, and to I of the species", "atoms_like_it_with_itself": 1, "bond_lengths_ang": {"Si": [2.32, 2.38, 2.42, 2.51, 2.51], "species I": [2.73]}, "height_over_the_clean_face's_outermost_heavy_atom_ang": 0.0, "binding_energy_eV": {"r²SCAN": 852.79, "RPBE": 852.76, "PBEsol": 852.77}, "shifts": [{"from": "the substrate's own line", "eV": {"r²SCAN": -0.95, "RPBE": -0.91, "PBEsol": -0.89}, "initial-state_part_in_r²SCAN_eV": -0.77, "final-state_part_in_r²SCAN_eV": -0.18}], "in_r²SCAN": {"bader_charge_without_and_with_the_hole_e": [-0.17, 0.14], "correction_for_the_hole's_images_already_included_eV": 0.0}}, {"line": "Si 2p3/2", "atom": "Si7", "which_is": "surface Si bonded to 4 Ni and Si, and to Si of the species", "atoms_like_it_with_itself": 1, "bond_lengths_ang": {"Ni": [2.25, 2.35, 2.36, 2.51], "Si": [2.49], "species Si": [2.43]}, "height_over_the_clean_face's_outermost_heavy_atom_ang": 0.1, "binding_energy_eV": {"r²SCAN": 99.35, "RPBE": 99.45, "PBEsol": 99.57}, "shifts": [{"from": "the substrate's own line", "eV": {"r²SCAN": -0.21, "RPBE": -0.23, "PBEsol": -0.19}, "initial-state_part_in_r²SCAN_eV": -0.17, "final-state_part_in_r²SCAN_eV": -0.04}], "in_r²SCAN": {"bader_charge_without_and_with_the_hole_e": [0.38, -0.57], "correction_for_the_hole's_images_already_included_eV": 0.0}}, {"line": "Ni 2p3/2", "atom": "Ni8", "which_is": "surface Ni bonded to 4 Si, and to I of the species", "atoms_like_it_with_itself": 2, "bond_lengths_ang": {"Si": [2.22, 2.24, 2.32, 2.35], "species I": [2.6]}, "height_over_the_clean_face's_outermost_heavy_atom_ang": 0.1, "binding_energy_eV": {"r²SCAN": 852.99, "RPBE": 852.96, "PBEsol": 852.95}, "shifts": [{"from": "the substrate's own line", "eV": {"r²SCAN": -0.75, "RPBE": -0.72, "PBEsol": -0.71}, "initial-state_part_in_r²SCAN_eV": -0.75, "final-state_part_in_r²SCAN_eV": 0.0}], "in_r²SCAN": {"bader_charge_without_and_with_the_hole_e": [-0.45, -0.06], "range_of_the_like_atoms'_initial-state_shifts_from_this_one_eV": [0.0, 0.07], "correction_for_the_hole's_images_already_included_eV": 0.0}}, {"line": "Si 2p3/2", "atom": "Si9", "which_is": "surface Si bonded to 4 Ni and Si, and to I of the species", "atoms_like_it_with_itself": 1, "bond_lengths_ang": {"Ni": [2.25, 2.37, 2.37, 2.42], "Si": [2.43], "species I": [2.72]}, "height_over_the_clean_face's_outermost_heavy_atom_ang": 0.0, "binding_energy_eV": {"r²SCAN": 99.74, "RPBE": 99.81, "PBEsol": 99.94}, "shifts": [{"from": "the substrate's own line", "eV": {"r²SCAN": 0.17, "RPBE": 0.14, "PBEsol": 0.17}, "initial-state_part_in_r²SCAN_eV": 0.24, "final-state_part_in_r²SCAN_eV": -0.07}], "in_r²SCAN": {"bader_charge_without_and_with_the_hole_e": [0.42, -0.34], "correction_for_the_hole's_images_already_included_eV": 0.0}}], "agreement_of_the_functionals": {"shifts_whose_sign_they_agree_on": 10, "shifts_whose_sign_they_disagree_on": 0, "their_mean_span": "0.09 eV, or 6% of the shifts' mean size"}, "clean_face's_top_atoms'_binding_energies_in_r²SCAN_eV": ["Si bonded to 4 Ni and Si, 0.0 Å deep: 98.99", "Ni bonded to 4 Si, 0.0 Å deep: 852.90", "Si bonded to 5 Ni, 0.0 Å deep: 99.49", "Ni bonded to 5 Si, 0.1 Å deep: 852.82", "Ni bonded to 6 Si, 1.4 Å deep: 853.49", "Si bonded to 6 Ni and Si, 1.7 Å deep: 99.35", "Ni bonded to 6 Si, 2.0 Å deep: 853.55"], "structure": {"about": "In Å, with z along the outward normal. The atoms with lines are numbered, and the rest of the species and the slab's nearest atoms follow.", "cell_ang": [[10.179, 0.0, 0.0], [0.0, 11.095, 0.0], [0.0, 0.0, 21.0]], "atoms": ["Si1 0.00 0.00 0.00", "I2 -0.97 -2.54 0.06", "I3 1.40 2.52 0.12", "I4 2.47 -1.09 0.21", "I5 -1.20 0.62 2.08", "Ni6 0.15 3.09 -2.24", "Si7 -0.72 0.74 -2.20", "Ni8 2.64 2.38 -2.16", "Si9 1.82 -1.95 -2.29", "Si 3.61 3.24 -3.97", "Si 4.32 0.91 -2.36", "Ni 0.09 -3.39 -2.14", "Ni -2.39 2.25 -2.26", "Si -1.40 3.21 -3.96", "Si 1.17 1.43 -3.68", "Ni -2.29 -0.28 -3.62", "Si 1.96 4.62 -2.45", "Ni 0.26 -0.82 -3.68", "Ni 2.72 -4.14 -2.44", "Ni 2.77 -0.24 -3.71", "Si 3.72 -2.45 -3.72", "Si -0.63 5.47 -2.34", "Ni 0.28 4.66 -4.27", "Ni 5.27 3.04 -2.42", "Si 1.06 -4.29 -3.95", "Ni -2.41 6.98 -2.39", "Si 1.84 -1.35 -5.51", "Si -0.68 0.27 -5.48", "Ni 0.15 2.46 -5.55", "Si -3.29 -1.92 -2.35", "Ni 2.71 1.79 -5.53", "Si -1.31 -2.51 -3.73", "Si 7.07 4.48 -2.30"]}, "run_times": ["the ground state of a slab in VASP, in PBEsol and then RPBE and then r²SCAN (85 atoms): 1,114 s on 16 vCPUs (Intel Xeon).", "a core hole of a slab in VASP, in PBEsol and then RPBE and then r²SCAN, 9 runs (85 atoms): 1,220 to 3,019 s each on 16 vCPUs (AMD EPYC, Intel Xeon)."]}